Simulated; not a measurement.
{"film": "Co", "face": "Co(0001)", "precursor": "Co2(CO)8", "co_reactants": ["HCOOH"], "about": "A calculated cycle of thermal atomic layer deposition (ALD), in growth on one face of the film itself, so it says nothing of nucleation on another material. Its values are calculated, and use a measurement only where they say so. The precursor and the process may never have been tried, and volatility wasn't calculated. * marks an adsorbed species, (g) a gas and (s) a solid. Formulas show which atoms are joined, and no multiple bonds.", "caveat": "In rev-vdW-DF2's tests of this slab with Cl, CO and an adatom, a finer k-mesh than the energies' moved an energy of adsorption by up to 0.02 eV (1.2%), a wider cell (where the site was the same) by 0.01 eV (0.7%), and more held layers by 0.02 eV (0.9%), where the percentages are of those energies' mean size. r²SCAN+rVV10 makes the clean slab a stronger magnet than rev-vdW-DF2 does (1.80 μB an atom against 1.67), and can stand apart on it: counted from CH₄ and H₂, it puts a C atom 0.67 eV higher, against at most 0.13 on the pure metals without spin.", "series": ["Thermal ALD on Co(0001) with HCOOH, in which the metal's precursor changes", "Thermal ALD on Co(0001) from Co2(CO)8, in which the co-reactant changes", "Thermal ALD from Co2(CO)8 and HCOOH, in which the film or its face changes"], "conditions": "Co2(CO)8 at 10 Pa for 2 s, then HCOOH at 100 Pa for 10 s, each followed by 5 s in vacuum. Single Co(CO)4 units are in equilibrium with larger molecules, which are taken to land as such units with no barrier.", "method": {"slab": "The slab was cut from the crystal at rev-vdW-DF2's lattice (a = 2.478, c = 4.003 Å), and is 6.0 Å thick, with its lowest 50% of atoms held. It's a magnet in rev-vdW-DF2, with up to 1.7 μB on an atom, and the learned potentials that proposed its structures take no spin.", "dft": "Plane-wave PAW DFT in our DFT code. Each adsorbed fragment and each step was calculated alone on a slab about 11 to 14 Å wide. Learned potentials proposed poses and paths, and rev-vdW-DF2 gave the structures and the adsorbates' harmonic vibrations. r²SCAN+rVV10, optB88-vdW and RPBE are single points on those. optB88-vdW is close kin to rev-vdW-DF2, so their agreement shows little. RPBE has no dispersion, and can leave a molecule unbound on those structures, which acts as a false barrier to its landing, so its kinetics means little for bulky precursors.", "network": "The steps were listed by rule: the loss of each ligand, the scissions of small fragments, chosen transfers of H and of ligands, and the ways to volatile products. A step outside that list may be faster. A metal complex or silane that any of our cycles doses is taken only in the pose in which it lands, even where a step makes it on the face. Some have a form that is lower by 0.2 to about 2 eV, so such a step can be far too slow. No step here joins C* to C2*, which can matter. ", "rates": "Harmonic transition-state theory, on the adsorbates' own modes less a saddle's lowest, with those under 50 cm⁻¹ raised to that, and ideal gases with their full entropy. There's no tunnelling, and equivalent paths count once. Diffusion and a molecule's landing in its adsorbed state are assumed to have no barrier. An atom joins or leaves a solid, with no barrier, as a bare adatom. On a flat face a lone one usually lies well above the solid, so the last ligand may leave more easily at a real step or island. A metal atom can also do so with one of the face's O, as at a kink, and in a further run with one halogen. Either can give etching, which may or may not be real. Where DFT's layers of a compound film's own elements, or of Al or Zn, gather into islands, atoms also pass straight between those and the solids, which can speed etching as well as growth, though a step's values are a lone adatom's. Other atoms first have to leave theirs.", "simulation": "Our own mean-field rate equations, with 15 sites a nm² and nothing fitted to measurements, ran from the clean face for up to 100 cycles. Residues can go on building up for thousands, so even a growth that isn't marked as still changing may later fall, or stop. By-products never return, one with a metal, Si or B but no C or H leaves no faster than its vapour pressure in that functional allows (where it isn't also a reactant, and the calculated solids and 100 Pa of O2 can make it up; RPBE's is often many powers of ten above the others', and can give false etching), and the face keeps its structure. In a cycle, residues stay on top and block the face, and a solid that their chemical potentials favour is only noted. The precursor was also run by itself, on the steps that all its cycles on this face share, and once more with its metal's carbides, nitrides, oxides and phosphides free to grow and one atomic layer of the film within reach. Any carbon of its own can also become graphite, with no barrier, in a third such run, and in no other. In those three its own O, and its N except on a nitride, are crowded as its other fragments are. No other solid has a surface of its own, so the model can miss the growth of an oxide that ends a real window. The cycles ended sooner only where they repeated exactly, or were very slow to integrate. Any others are marked as still changing if their deposit varied by over 5% plus 0.005 atoms a nm² in the last 30, unless they swing. A swing's mean can depend on the time steps. Bare foreign adatoms that are under 1e-20 a site name no solid, unless the face also holds islands of them, or bare carbon chains.", "crowding": "A fragment's binding weakens as in DFT's layers of it, or of one with the same two or more atoms other than H, and steeply beyond the densest, which a small cell can make too sharp for a large ligand. Any other, and NH3, is raised by the layer's spreading pressure times its van der Waals footprint, and if it's volatile by at most its binding. Any attraction in DFT's layers is left out, unless single atoms gather into islands. A gas with a calculated vapour pressure counts as volatile above 1e-4 Pa, a sharp switch that can itself start or stop the growth. Only this cycle's own layers lend their curves, so another cycle on this face may crowd the same fragment differently. A molecule that may lie on top of the layer takes almost no room, so one that evaporates slowly can pile up past a layer. A metal complex's saddle is raised as its reactants are, and any other by the mean of its two sides. There are no hydrogen bonds between unlike species, so NH3 and H2O are hindered too much. In 5678 of our rev-vdW-DF2 calculations of a fragment or a saddle in a layer of another, made after this rule was chosen, the mean rise was 0.52 eV, and 0.80 eV by this rule, whose mean error was 0.50 eV (77% of the rises' mean size). 40% of those layers were of O, CO, Cl or F, and 75% on pure metals. A full layer can jam, since a step's products need their whole size in it, which can give a false lack of growth. Growth can be very sensitive to those sizes: making one residue 7% smaller cut one cycle's a hundredfold, and giving fragments that differ only in H their own sizes, in place of one, moved some onsets by over 200 K, in several functionals alike. The model also assumes that H crowds only H, that bare metal atoms crowd only each other, that a co-reactant's own O, N, halogen, Si, B, Al or Zn species crowd only each other (but for O beside a halide or oxide precursor), and that all the rest crowd each other. In DFT's layers those groups do crowd each other. The assumption stands in for a real layer's defects and for reactions on top of it, so the groups' amounts can add up to more than a real face holds. One further run has a single group."}, "checks_against_measurements": ["This model missed our pass mark against published processes (70% of each outcome right, and temperatures within 50 K, better than guessing their median and 75% in order). So did an earlier version, whose cases guided its changes. It ran at its own doses, on flat faces, and is fitted to no case, but wasn't built blind to any. Growth counted, self-limited or not, at any temperature that the paper tried, unless one foreign solid stayed favoured. The figures are rev-vdW-DF2's. Its new cases are too few for a pass. Of 6 processes that grew the metal, it grew it in 3, but all of those are just old cases with one more dose. In 6 that grew an oxide or a nitride, it grew no metal, but nothing else either. For 7 precursors, its temperatures of decomposition were a mean 219 K from the published ones (42% of the absolute temperature; +162 K with its sign), or 120 K (23%; +40 K) if their carbon can become graphite, against 85 K for guessing their median. Many of the published ones are only upper bounds, and one is disputed. On the old cases, which are no test of the changes, it grew the metal in 19 of the 24 that did (RPBE in 4, and rev-vdW-DF2 in 2 if every adsorbate crowds every other), and wrongly in 3 of the 11 that didn't. It was off by 78 K (16%; +58 K) in 18 lowest reported temperatures of growth, against 47 K for guessing, and by 267 K (50%; +255 K) in 8 of decomposition, or 126 K (24%; +37 K) with graphite, against 86 K. Temperatures outside 50 to 650 °C count as those ends, and without graphite 9 of the 15 precursors didn't decompose below 650 °C. Most of the processes that grew the metal burn the ligands of Ru, Rh or Ir, and none confirms the model's growth from a chloride, or of a silicide or an aluminide.", "The model also missed our pass mark on published processes for Co, Cu, Ni, Pt, W and four nitrides, with no silicide or aluminide among them. They were listed beforehand, but the model was then changed after runs on closely related cycles, and a few weren't calculated. In rev-vdW-DF2 it grew the metal in 13 of 15 that did (7 if every adsorbate crowds every other, and 4 in RPBE), though two of those were only a Cu precursor's own decomposition. The count stayed at 13 until more of nitrogen's steps were added, which made it 14, but that came after these results had been seen, so the gain is no test. It grew the metal in just 2 of 12 more that had been set aside as poorer tests. It grew a conducting nitride in 2 of 10 that did, and only from 450 °C. Of 28 that gave an oxide, another nitride or nothing, it wrongly grew the conductor in 11 (4 with that crowding), and nothing in 14. With O₂ or O₃ as the only co-reactant, all 12 processes of Co, Cu, Ni and W really gave oxides, but it gave the metal in 7. It was off by a mean 122 K (23% of the absolute temperature; +89 K with its sign) in 11 lowest reported temperatures of growth, most of all on the nitrides, against 79 K for guessing their median. In 11 temperatures of decomposition, many only bounds and none on Cu or Ni, it was off by 264 K (51%; +264 K), or 135 K (26%; +84 K) with graphite, against 66 K. Those figures count as 650 °C the 2 that didn't grow below that, and the 7 that didn't decompose (1 with graphite).", "Against the tabulated enthalpies of 26 whole reactions of 12 precursors (halides, carbonyls and RuO₄), for each molecule of precursor, the mean absolute error was 1.57 eV (47% of the mean size) in rev-vdW-DF2, 1.59 (47%) in r²SCAN+rVV10, 1.94 (57%) in optB88-vdW and 1.76 (52%) in RPBE. Every one was too far uphill in every method, so the methods' spread doesn't show this error. VASP repeated three of them in all but RPBE, and was a further 0.05 to 0.36 eV uphill (2% to 13% of the error). In rev-vdW-DF2, 93 differences between them of over 0.3 eV (5.1 on average) were 15% off, and 95% had the right sign. So rev-vdW-DF2 missed our pass mark (0.5 eV and 15%). For 3 that burn two precursors' ligands, the mean absolute error was 5.53 eV (8.9% of the mean size) in rev-vdW-DF2, 4.46 (7.1%) in r²SCAN+rVV10, 5.67 (9.1%) in optB88-vdW and 4.88 (7.8%) in RPBE. So rev-vdW-DF2 missed our pass mark (the same).", "Against 15 barriers of small molecules on Ru, Rh, Ir and NiAl, derived from measurements (three are those of functionals that match molecular beams, one of them RPBE), the mean absolute error was 0.41 eV (46% of the mean size) in rev-vdW-DF2, 0.50 (55%) in r²SCAN+rVV10, 0.35 (39%) in optB88-vdW and 0.16 (18%) in RPBE. On average rev-vdW-DF2 put the 7 from the gas 0.56 eV (77%) too low, the 5 splittings on the surface 0.29 eV (31%) too low and the 3 recombinations 0.28 eV (22%) too high. In rev-vdW-DF2, 29 differences between them of over 0.2 eV (0.87 on average) were 58% off, and 86% had the right sign. So rev-vdW-DF2 missed our pass mark (0.2 eV and 25%, with differences under 50% off and 85% right in sign). RPBE met it. Trends between faces are barely tested. No measured case had a halogen, a precursor or a large ligand, or was on Mo or a silicide.", "Against 9 binding energies of H, O and small molecules on Ru, Rh and Ir, derived from measurements, the mean absolute error was 0.33 eV (29% of the mean size) in rev-vdW-DF2, 0.49 (43%) in r²SCAN+rVV10, 0.33 (29%) in optB88-vdW and 0.29 (25%) in RPBE. In rev-vdW-DF2, all of them were too strong. RPBE's error is mostly that of NH₃ and two alkanes, which it binds too weakly or not at all. In rev-vdW-DF2, 7 differences between them of over 0.2 eV (0.61 on average) were 25% off, and 100% had the right sign. So rev-vdW-DF2 missed our pass mark (0.2 eV and 25%, with differences under 50% off and 85% right in sign). Trends between faces are barely tested. No measured case had a halogen, a precursor or a large ligand, or was on Mo or a compound."], "this_network": {"fragments": 39, "steps": {"with a saddle": 62, "with no saddle on their lowest proposed path": 2, "with an estimated top": 1}, "layers": 11}, "how_steps_are_given": "Each functional's list is the reaction energy and the barrier (electronic, in eV), and log10 of the rate constant per second at 200, 300 and 400 °C. All are for the bare face, and count from reactants that lie apart, so crowding changes them. A rate is the constant times each reactant's coverage, and a landing's is for one site at its dose's pressure. The bonds and the prefactor are rev-vdW-DF2's, and the prefactor goes with the electronic barrier at 300 °C. The lists of fastest steps rank only scissions, chosen transfers and desorption, and not additions or most other reverse steps, which may be faster.", "cycle": {"simulation": "rev-vdW-DF2's at 50 °C", "outcome": "unlimited growth, with solid C favoured", "its last cycle's balance for each Co atom, to two figures, without traces but with side reactions, which an endless supply of gas can make huge": "0.5 Co2(CO)8(g) + 15 HCOOH(g) → Co(s) + 15 CO2(g) + 4 CO(g) + 15 H2(g)", "route": "One closed route along that cycle's net flows, for one unit of Co. Others run beside it, so its net reaction needn't be the balance. On balance this route takes up no HCOOH.", "net": {"reaction": "1/2 Co2(CO)8(g) → Co(s) + 4 CO(g)", "electronic energy, and free energy at 200, 300 and 400 °C with each gas at 1 bar, in eV": {"rev-vdW-DF2": [3.22, 0.56, 0.05, -0.44], "r²SCAN+rVV10": [3.19, 0.53, 0.03, -0.47], "optB88-vdW": [3.13, 0.47, -0.04, -0.53], "RPBE": [2.66, 0.0, -0.51, -1.01]}, "agreement": "The functionals disagree on the sign at 300 °C, where they differ by up to 0.56 eV, or 356% of its mean size.", "by_other_methods": {"about": "Enthalpy at 298 K, partly from measurement. The gases and the solid's free atoms are in each method, in Gaussians, with rev-vdW-DF2's vibrations. The atoms condense by their elements' measured enthalpies of sublimation (CRC Handbook, 2000), and a compound forms from its elements in rev-vdW-DF2. It has no spin–orbit coupling, whose lowering of a heavy atom would put deposition further downhill. No rate or simulation uses it. Against the tabulated enthalpies of 12 reductions of gaseous halides and oxides by H₂, the mean absolute error was 0.46 eV (20% of the mean size) in ωB97M-V, 0.55 (23%) in ωB97M(2) and 0.35 (15%) in CCSD(T). So ωB97M-V missed our pass mark (0.5 eV and 15%). On the 26 reactions by which the slabs' methods were checked, the mean absolute error was 0.72 eV (21% of the mean size) in ωB97M-V, 0.85 (25%) in ωB97M(2) and 0.32 (9.4%) in CCSD(T). On the 3 that burn ligands, the mean absolute error was 1.68 eV (2.7% of the mean size) in ωB97M-V, 1.68 (2.7%) in ωB97M(2) and 0.32 (2.1%) in CCSD(T) (on the 1 that gave a value). No scored case had Rh or Ir. The double hybrid ωB97M(2) can break down on Ni and Co complexes: it gives 4.0 eV for Ni(CO)4 → Ni + 4 CO, over twice CCSD(T)'s 1.9. No scored case had Co.", "enthalpy_at_25_°C_eV": {"ωB97M-V": 0.33, "ωB97M(2)": 4.22}}}, "doses": [{"dose": "Co2(CO)8", "sum": "1/2 Co2(CO)8(g) → Co(s) + 4 CO(g)", "steps": [{"step": "Co2(CO)8(g) → 2 Co(CO)4*", "times": "1/2", "rev-vdW-DF2": [-5.56, 0.0, 3.6, 2.5, 0.4], "r²SCAN+rVV10": [-5.48, 0.0, 2.9, 0.5, -1.3], "optB88-vdW": [-5.08, 0.0, 3.5, 2.0, -0.1], "RPBE": [-1.24, 0.0, -2.9, -4.4, -5.5]}, {"step": "Co(CO)4* → Co(CO)3* + CO*", "note": "In DFT further bonds parted beyond its top.", "rev-vdW-DF2": [-0.08, 10.7, 11.2, 11.5], "r²SCAN+rVV10": [-0.14, 0.13, 11.9, 12.2, 12.3], "optB88-vdW": [-0.14, 0.21, 11.0, 11.4, 11.7], "RPBE": [-0.46, 0.06, 12.6, 12.8, 12.9], "bonds_at_the_saddle": "Co–O 2.48 Å", "log10_prefactor": 13.3}, {"step": "Co(CO)3* → Co(CO)2* + CO*", "rev-vdW-DF2": [-0.14, 0.1, 11.4, 11.6, 11.7], "r²SCAN+rVV10": [0.16, 0.31, 9.2, 9.8, 10.2], "optB88-vdW": [-0.13, 0.18, 10.6, 10.9, 11.1], "RPBE": [-0.21, 0.3, 9.3, 9.9, 10.2], "bonds_at_the_saddle": "Co–O 2.38 Å", "log10_prefactor": 12.5}, {"step": "Co(CO)2* → Co(CO)* + CO*", "rev-vdW-DF2": [0.17, 0.28, 10.3, 10.8, 11.2], "r²SCAN+rVV10": [0.16, 0.21, 11.1, 11.4, 11.7], "optB88-vdW": [0.18, 0.29, 10.2, 10.7, 11.1], "RPBE": [0.16, 0.26, 10.4, 10.9, 11.3], "bonds_at_the_saddle": "Co–O 3.15 Å", "log10_prefactor": 13.2}, {"step": "Co(CO)* → Co* + CO*", "rev-vdW-DF2": [-0.07, 0.08, 11.8, 12.0, 12.1], "r²SCAN+rVV10": [-0.07, 0.04, 12.2, 12.3, 12.4], "optB88-vdW": [-0.1, 0.05, 12.1, 12.2, 12.3], "RPBE": [-0.18, 0.0, 13.0, 12.9, 12.9], "bonds_at_the_saddle": "Co–O 2.92 Å", "log10_prefactor": 12.7}, {"step": "CO* → CO(g)", "times": "4", "rev-vdW-DF2": [1.79, 1.79, -2.8, 0.4, 2.6], "r²SCAN+rVV10": [1.69, 1.69, -1.8, 1.2, 3.3], "optB88-vdW": [1.71, 1.71, -2.0, 1.0, 3.2], "RPBE": [1.22, 1.22, 3.2, 5.3, 6.8], "log10_prefactor": 16.1}, {"step": "Co* → Co(s)", "reaction_energy_eV": {"rev-vdW-DF2": -1.03, "r²SCAN+rVV10": -0.95, "optB88-vdW": -0.98, "RPBE": -0.94}}]}]}, "competing_reactions": {"fastest_steps_of_each_reactant_and_ligand": {"Co(CO)4*": [{"step": "Co(CO)4* → Co(CO)3* + CO*", "values": "as above"}, {"step": "Co(CO)4* → Co(CO)4(g)", "rev-vdW-DF2": [3.64, 3.64, -18.9, -12.1, -7.3], "r²SCAN+rVV10": [3.48, 3.48, -17.2, -10.7, -6.2], "optB88-vdW": [3.37, 3.37, -16.0, -9.7, -5.3], "RPBE": [1.08, 1.08, 8.4, 10.4, 11.8], "log10_prefactor": 19.9}], "HCOOH*": [{"step": "HCOOH* → HCOO* + H*", "rev-vdW-DF2": [-0.85, 0.36, 11.1, 11.5, 11.8], "r²SCAN+rVV10": [-0.94, 0.41, 10.6, 11.1, 11.4], "optB88-vdW": [-0.87, 0.37, 11.1, 11.5, 11.8], "RPBE": [-0.61, 0.47, 10.0, 10.6, 11.0], "bonds_at_the_saddle": "O–H 1.48 Å", "log10_prefactor": 14.7}, {"step": "HCOOH* → HCOOH(g)", "rev-vdW-DF2": [0.65, 0.65, 9.8, 10.9, 11.6], "r²SCAN+rVV10": [0.79, 0.79, 8.3, 9.6, 10.6], "optB88-vdW": [0.69, 0.69, 9.4, 10.6, 11.4], "RPBE": [0.04, 0.04, 13.0, 13.1, 13.1], "log10_prefactor": 16.6}, {"step": "HCOOH* → COOH* + H*", "rev-vdW-DF2": [-0.44, 0.35, 8.7, 9.2, 9.6], "r²SCAN+rVV10": [-0.53, 0.27, 9.5, 9.9, 10.2], "optB88-vdW": [-0.35, 0.44, 7.7, 8.4, 8.9], "RPBE": [-0.12, 0.72, 4.7, 6.0, 6.8], "bonds_at_the_saddle": "C–H 1.22 Å", "log10_prefactor": 12.3}], "CO*": [{"step": "CO* → CO(g)", "values": "as above"}, {"step": "CO* → C* + O*", "rev-vdW-DF2": [0.54, 2.28, -11.9, -7.7, -4.8], "r²SCAN+rVV10": [0.79, 2.39, -13.0, -8.7, -5.6], "optB88-vdW": [0.55, 2.31, -12.1, -7.9, -5.0], "RPBE": [0.97, 2.62, -15.5, -10.7, -7.3], "bonds_at_the_saddle": "C–O 1.80 Å", "log10_prefactor": 12.4}]}, "the_precursor_alone": {"about": "One dose and purge of the precursor on the clean face at 400 °C, in rev-vdW-DF2's simulation.", "gases_given_off_less_taken_up_per_nm2": {"CO(g)": 620000, "Co(CO)4(g)": -160000, "Co2(CO)8(g)": -81}, "left_on_each_nm2": {}, "one_of_its_routes": "Co(CO)4(g) → Co(s) + 4 CO(g)", "steps": [{"step": "Co(CO)4(g) → Co(CO)4*", "rev-vdW-DF2": [-3.64, 0.0, 2.8, 3.7, 3.7], "r²SCAN+rVV10": [-3.48, 0.0, 3.7, 3.7, 3.7], "optB88-vdW": [-3.37, 0.0, 3.1, 3.7, 3.7], "RPBE": [-1.08, 0.0, 3.8, 3.7, 3.7]}, {"step": "Co(CO)4* → Co(CO)3* + CO*", "values": "as above"}, {"step": "Co(CO)3* → Co(CO)2* + CO*", "values": "as above"}, {"step": "Co(CO)2* → Co(CO)* + CO*", "values": "as above"}, {"step": "Co(CO)* → Co* + CO*", "values": "as above"}, {"step": "CO* → CO(g)", "times": "4", "values": "as above"}, {"step": "Co* → Co(s)", "values": "as above"}]}, "by_thermodynamics": {"about": "Each reactant's most favourable overall reaction by itself or with the film, whatever its rate, among the calculated solids and this network's gases, by rev-vdW-DF2's free energy at 300 °C.", "Co2(CO)8": {"reaction": "Co(CO)4(g) → Co(s) + 2 C(s) + 2 CO2(g)", "electronic energy, and free energy at 200, 300 and 400 °C with each gas at 1 bar, in eV": {"rev-vdW-DF2": [-2.71, -2.78, -2.8, -2.82], "r²SCAN+rVV10": [-2.86, -2.93, -2.95, -2.97], "optB88-vdW": [-2.55, -2.62, -2.65, -2.67], "RPBE": [-2.08, -2.15, -2.17, -2.19]}, "agreement": "The functionals agree on the sign at 300 °C, where they differ by up to 0.78 eV, or 30% of its mean size."}, "HCOOH": {"reaction": "HCOOH(g) → 3/4 CO2(g) + 1/4 CH4(g) + 1/2 H2O(g)", "electronic energy, and free energy at 200, 300 and 400 °C with each gas at 1 bar, in eV": {"rev-vdW-DF2": [-0.48, -0.78, -0.84, -0.9], "r²SCAN+rVV10": [-0.51, -0.81, -0.87, -0.93], "optB88-vdW": [-0.5, -0.8, -0.86, -0.92], "RPBE": [-0.62, -0.92, -0.98, -1.04]}, "agreement": "The functionals agree on the sign at 300 °C, where they differ by up to 0.14 eV, or 16% of its mean size."}}, "decomposition_in_the_gas": {"method": "Single points in Gaussian bases in our DFT code, on PBE0-D3(BJ) structures, for the single steps that a search with the learned potential OrbMol-v2 found likeliest. Saddles have transition-state theory's rates, and bonds that break without one a ceiling, from rejoining at every collision. The rates are for 10 Pa of the vapour in 100 Pa of N2, and are forward ones alone, so less is lost where the products rejoin. Surfaces, chains and routes of several steps aren't counted, and can be far faster. Against 5 measured rates of silanes' and aluminium alkyls' eliminations at high pressure, the rates were off by a mean factor of 18.1 in ωB97M-V, 19.8 in PBE0-D3(BJ) and 86.0 in r²SCAN-D4. As free-energy barriers, in ωB97M-V, 8 differences between them of over 0.2 eV (0.68 on average) were 29% off, and 100% had the right sign. So ωB97M-V missed our pass mark (tenfold, with differences under 50% off and 85% right in sign). No transition metal's rate was checked, nor the slowing at low pressure. These rates aren't in the simulation.", "Co2(CO)8": {"fastest_at_400_°C": "Co(CO)4 → Co(CO)3 + CO", "doubts": ["Some of these results are doubtful; see the notes after them."], "log10 of a ceiling on the calculated channels' forward rate per second at 200, 300 and 400 °C": {"ωB97M-V": [3.9, 5.0, 5.7], "PBE0-D3(BJ)": [2.6, 4.2, 5.1], "r²SCAN-D4": [4.0, 2.8, 4.0], "ωB97M(2)": [-4.2, -0.1, 2.8], "CCSD(T)": [4.8, 3.4, 4.5]}, "note": "The rate also counts the bridged molecule's own channels, which fade as it splits, so it can fall with temperature.", "notes_on_the_results": {"doubts": ["ωB97M-V's energy of Co(CO)4 → Co(CO)3 + CO is 36 kJ/mol below CCSD(T)'s 147 (both electronic), so the main value is unsure.", "The energy of Co(CO)4 → Co(CO)3 + CO by ωB97M(2) lies 40 kJ/mol outside the other functionals' 111 to 160 (all electronic). Either side may be wrong."]}}, "HCOOH": {"fastest_at_400_°C": "HCOOH → H2O + CO", "log10 of the calculated channels' forward rate per second at 200, 300 and 400 °C": {"ωB97M-V": [-18.4, -13.1, -9.4], "PBE0-D3(BJ)": [-18.0, -12.8, -9.1], "r²SCAN-D4": [-16.7, -11.7, -8.2], "ωB97M(2)": [-18.3, -13.0, -9.3], "CCSD(T)": [-18.4, -13.1, -9.3]}}}}, "simulated_growth": {"about": "Simulated every 25 °C. Growth is the metal's atoms a nm² in the last cycle, and counts from 0.15. It's unlimited, as in chemical vapour deposition, if it's over 30 or if a dose of the precursor by itself still deposits over a quarter as much after 200 to 1,900 s of it, on the shared steps, which lack any traps or routes that this cycle's add. That deposit may then still be changing, by tenfold or more. What one reactant deposits otherwise is named at about that share, and etching is a net loss of the metal. Such rates assume an endless supply of gas. Self-limited growth needn't be saturated, since the cycle may clear the residues that stop a reactant by itself. A window is where growth is self-limited, the metal's share of the deposit is within 9 at.% of the film's, the precursor doesn't go on depositing with its residues, and no foreign solid is named. One is named only if it's favoured at the end of every dose (in unlimited growth, of the precursor's), among the elements and the incomplete set of compounds, nearly all binary, that were calculated. The face also has to hold over one atom a nm² of each of its foreign elements, even if only in whole ligands, so a solid may be favoured within a window too. Of several, the one that gains most for each of its atoms is named, though another may be more stable. All four functionals put every checked deposition from a halide, a carbonyl or RuO4 too far uphill, by about half of its enthalpy's mean size, so a lack of growth, or etching, may be false even where they agree.", "doubt": "With no Hubbard U, rev-vdW-DF2 forms CoO from its elements with a static energy of -1.58 eV, 32% less in size than r²SCAN+rVV10's -2.33, so it may miss an oxide. The precursor's carbon has no sink in the model's main runs, so any that stays shuts the face, and limits the growth by assumption. A lack of deposition by the precursor alone, or a window's upper end, is therefore no sign that it's stable. In the other limit, if its carbon can also become graphite with no barrier, which may be too easy, the precursor alone first goes on depositing at 50 °C in rev-vdW-DF2. Only bare C atoms and chains become graphite, so any other fragments can jam the face, and delay that by over 100 K.", "rev-vdW-DF2": {"outcomes": {"50 to 600 °C": "unlimited growth, with solid C favoured", "625 to 650 °C": "unlimited growth"}, "°C": [100, 150, 200, 250, 300, 350, 400], "Co in a cycle": [28, 1100, 19000, 160000, 170000, 160000, 160000], "Co from the precursor alone, with no sink for its carbon": [28, 1100, 19000, 160000, 170000, 160000, 160000], "Co from the precursor alone, if its residues can form solids, and its carbon graphite, with no barrier": [28, 1100, 19000, 160000, 170000, 160000, 160000], "C left in broken ligands by its first dose": [0, 0, 0, 0, 0, 0, 0]}, "r²SCAN+rVV10": {"outcomes": {"50 °C": "unlimited growth", "75 to 525 °C": "unlimited growth, with solid C favoured", "550 to 650 °C": "unlimited growth"}, "°C": [100, 150, 200, 250, 300, 350, 400], "Co in a cycle": [72, 2600, 39000, 170000, 170000, 160000, 160000], "Co from the precursor alone, with no sink for its carbon": [72, 2600, 39000, 170000, 170000, 160000, 160000], "Co from the precursor alone, if its residues can form solids, and its carbon graphite, with no barrier": [72, 2600, 39000, 170000, 170000, 160000, 160000], "C left in broken ligands by its first dose": [0, 0, 0, 0, 0, 0, 0]}, "optB88-vdW": {"outcomes": {"50 to 550 °C": "unlimited growth, with solid C favoured", "575 to 650 °C": "unlimited growth"}, "°C": [100, 150, 200, 250, 300, 350, 400], "Co in a cycle": [90, 3000, 46000, 190000, 170000, 160000, 160000], "Co from the precursor alone, with no sink for its carbon": [90, 3000, 46000, 190000, 170000, 160000, 160000], "Co from the precursor alone, if its residues can form solids, and its carbon graphite, with no barrier": [90, 3000, 46000, 190000, 170000, 160000, 160000], "C left in broken ligands by its first dose": [0, 0, 0, 0, 0, 0, 0]}, "RPBE": {"outcomes": {"50 to 150 °C": "unlimited growth", "175 to 300 °C": "unlimited growth, with solid C favoured", "325 to 650 °C": "unlimited growth"}, "°C": [100, 150, 200, 250, 300, 350, 400], "Co in a cycle": [2300, 23000, 110000, 160000, 170000, 160000, 140000], "Co from the precursor alone, with no sink for its carbon": [2300, 23000, 110000, 160000, 170000, 160000, 140000], "Co from the precursor alone, if its residues can form solids, and its carbon graphite, with no barrier": [2300, 23000, 110000, 160000, 170000, 160000, 140000], "C left in broken ligands by its first dose": [0, 0, 0, 0, 0, 0, 0]}, "rev-vdW-DF2, if every adsorbate crowds every other": {"50 to 125 °C": "unlimited growth", "150 to 325 °C": "unlimited growth, with solid C favoured", "350 to 425 °C": "unlimited growth", "450 to 600 °C": "unlimited growth, with solid C favoured", "625 to 650 °C": "unlimited growth"}}, "one_simulated_cycle": {"about": "Cycle 100 of rev-vdW-DF2's simulation at 50 °C, on each nm². Only the largest amounts are given.", "doses": [{"dose": "Co2(CO)8", "gases_given_off_less_taken_up": {"CO(g)": 1.1, "H2(g)": 0.56, "Co2(CO)8(g)": -0.13}, "left_after_its_purge": {"CO*": 9.4, "H*": 2.6, "O*": 0.47}}, {"dose": "HCOOH", "gases_given_off_less_taken_up": {"HCOOH(g)": -3.9, "CO2(g)": 3.9, "H2(g)": 3.4, "CO(g)": 0.0073}, "left_after_its_purge": {"CO*": 9.4, "H*": 3.8, "O*": 0.48}}]}, "simulated_window_up_to_400_°C": {"rev-vdW-DF2": "none", "r²SCAN+rVV10": "none", "optB88-vdW": "none", "RPBE": "none", "agreement": "No functional has one.", "rev-vdW-DF2, if every adsorbate crowds every other": "none"}}